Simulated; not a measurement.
{"formula": "Pb2TiO4", "space_group": "Pnma", "property": "electronic permittivity and Born charges", "method": {"name": "HSE06 perturbation theory, with the ions held, on the structure from r²SCAN", "program": "dft", "known_error": "In our tests of HSE06 on 19 crystals without moments, the electronic permittivity was typically 2% from the measured one, and at worst 35% too low."}, "notes": ["Those differ slightly, which adds to the error of any difference between the runs, and can by itself fail a check.", "The indices and the reflectance, at normal incidence, hold well below the gap and above the vibrations, and the polarisability is by Clausius and Mossotti's relation. A single permittivity is a mean over directions, and the single index and the reflectance follow from the mean electronic permittivity. The principal indices are listed lowest first, and the birefringence is their spread.", "Tensors have x along a and y in the plane of a and b, and a Born tensor is that of the atom at its site's listed position, with a row for each direction of the field. An element's sites are numbered in the structure's order.", "The values leave out spin–orbit coupling.", "The remaining notes are on the crystal's structure and ground state.", "The gap in r²SCAN is typically 20 to 30% too narrow, by our tests.", "With spin–orbit coupling a gap in r²SCAN is usually too narrow, so it needn't be nearer the real one than the gap without."], "caution": "Some of these results are doubtful; see the notes after them.", "values": {"electronic_permittivity": 4.52, "refractive_index": 2.13, "principal_refractive_indices": [2.079, 2.123, 2.178], "birefringence": 0.099, "reflectance_below_the_gap": 0.13, "electronic_polarisability_Å3_per_formula_unit": 16.1, "electronic_permittivity_tensor": [[4.32, 0, 0], [0, 4.51, 0], [0, 0, 4.74]], "born_charges_e": [{"site": "Pb1", "mean": 3.34, "tensor": [[2.44, -0.96, 0.26], [-1.11, 3.79, -0.71], [0.22, -0.39, 3.78]]}, {"site": "Pb2", "mean": 3.42, "tensor": [[4.09, 0, 0.04], [0, 3.36, 0], [-0.13, 0, 2.8]]}, {"site": "Ti", "mean": 3.5, "tensor": [[2.89, 0, 0.1], [0, 2.94, 0], [0.21, 0, 4.65]]}, {"site": "O1", "mean": -2.53, "tensor": [[-3.33, 0, 0.16], [0, -1.93, 0], [-0.1, 0, -2.31]]}, {"site": "O2", "mean": -2.81, "tensor": [[-1.9, 0, -0.17], [0, -1.99, 0], [-0.26, 0, -4.55]]}, {"site": "O3", "mean": -2.45, "tensor": [[-2.09, 0.57, 0.21], [0.39, -3.09, 0], [0.27, -0.32, -2.18]]}]}, "structure": {"cell": {"a": 11.866, "b": 7.437, "c": 5.643}, "sites": [["Pb", "4a", 0, 0, 0], ["Pb", "4c", 0.2194, 0.25, 0.4924], ["Ti", "4c", 0.4015, 0.25, 0.9314], ["O", "4c", 0.0416, 0.25, 0.708], ["O", "4c", 0.4111, 0.25, 0.2548], ["O", "8d", 0.1672, 0.5589, 0.2909]], "relaxed_in": "r²SCAN", "starting_structure": "a calculated one from the Alexandria database"}, "ground_state": {"method": "r²SCAN", "program": "dft", "energy_above_hull_meV_per_atom": 104, "magnetic_order": "none"}, "notes_on_the_results": {"notes": ["The field's k-mesh was a little too coarse. So HSE06's response is corrected by two thirds of the change that r²SCAN shows from that mesh to a converged one, since HSE06's electronic permittivity changed by about that share in our tests. Uncorrected, the mean electronic permittivity is 4.48.", "The structure's stability wasn't tested in HSE06. In r²SCAN a vibration at Γ is imaginary, at 95i cm⁻¹.", "The remaining notes are on the crystal's structure and ground state.", "Another structure of this formula, one built by analogy in space group P4_2/mbc, lies 84 meV per atom below the crystal."]}, "run_times": {"this_property": ["HSE06 single point (28 atoms, 6 k-points): 22 s on 16 vCPUs (AMD EPYC).", "HSE06 DFPT permittivity and Born charges with their ground state (28 atoms, 6 k-points): 16 min on 16 vCPUs (AMD EPYC).", "r²SCAN DFPT permittivity and Born charges with their ground state (28 atoms, 6 k-points): 2.2 min on 16 vCPUs (AMD EPYC).", "r²SCAN DFPT permittivity and Born charges with their ground state (28 atoms, 16 k-points, further k-points of its own for the field's response): 44 s on 16 vCPUs (AMD EPYC).", "Together these used 5.1 vCPU-hours."]}}